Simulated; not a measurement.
{"formula": "Ac2Rh2I", "space_group": "P-6m2", "property": "electric field gradients and quadrupole couplings", "method": {"name": "r²SCAN+rVV10", "program": "dft", "known_error": "In our tests on 74 crystals, 83 quadrupole couplings of various elements lay typically 10% from the measured ones, and within 25% four times in five, though small ones can be far off."}, "notes": ["The gradients are for atoms at rest. Vzz is the tensor's principal value of largest size. A coupling is the size of eQVzz/h, for the isotope's tabulated quadrupole moment Q (Stone, IAEA, INDC(NDS)-0833, 2021). A site's number counts its element's sites in the structure's order.", "Spin–orbit coupling is left out, which can move the gradients at and beside I. In our tests it moved some heavy elements' by next to nothing, and Bi's in Bi₂Se₃ by over half.", "We haven't compared a gradient at Ac with measurement, so the known error doesn't cover it."], "caution": "Some of these results are doubtful; see the notes after them.", "structure": {"cell": {"a": 4.374, "c": 9.195}, "sites": [["Ac", "2g", 0, 0, 0.2106], ["Rh", "1c", "1/3", "2/3", 0], ["Rh", "1e", "2/3", "1/3", 0], ["I", "1d", "1/3", "2/3", 0.5]], "relaxed_in": "r²SCAN+rVV10", "starting_structure": "a guess, made by putting other elements into another crystal's structure, and relaxing or resizing it with learned potentials"}, "values": {"sites": {"Ac": {"Vzz_1e21_V_per_m2": -0.46, "asymmetry": 0.0}, "Rh1": {"Vzz_1e21_V_per_m2": -3.87, "asymmetry": 0.0}, "Rh2": {"Vzz_1e21_V_per_m2": -4.35, "asymmetry": 0.0}, "I": {"Vzz_1e21_V_per_m2": 7.07, "asymmetry": 0.0, "Vzz_axis": "along c", "isotope": "127I", "quadrupole_coupling_size_MHz": 118, "highest_NQR_line_MHz": 35.3}}}, "ground_state": {"method": "r²SCAN+rVV10", "program": "dft", "energy_above_hull_meV_per_atom": 0, "magnetic_order": "none"}, "notes_on_the_results": {"notes": ["By Löwdin's projections, I's p orbital along the axis of Vzz holds 1.68 electrons, and the two across it 1.76 each on average. These counts move charge from anions to cations, so they compare only between sites with like neighbours, and to about 0.03 electron. In our tests an imbalance of under 0.2 electron followed the gradient poorly.", "At Ac, Rh1 and Rh2, a coarser mesh of k-points may change the gradient by up to a quarter, or by 0.04 × 10²¹ V/m² where it is small."]}, "run_times": {"this_property": ["r²SCAN+rVV10 single point with electric field gradients (5 atoms, 3,249 k-points): 34 s on 16 vCPUs (Intel Xeon).", "r²SCAN+rVV10 single point with electric field gradients (5 atoms, 1,575 k-points): 45 s on 4 vCPUs (Intel Xeon).", "r²SCAN+rVV10 single point (5 atoms, 726 k-points): 38 s on 4 vCPUs (Intel Xeon).", "Together these used 15 vCPU-minutes."]}}